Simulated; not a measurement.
{"material": "amorphous SnO₂", "defect": "Cu in place of Sn", "method": "These results are calculated by density functional theory, in the hybrid HSE06 unless a key names another functional. The film is modelled by 6 periodic cells, with no surface, which were chosen from 8 for a low energy and a wide gap. First the learned potential PET-MAD-S 1.6 quenched them from the melt at about 60 K/ps, with springs to keep hot anions from pairing. r²SCAN then aged each by keeping whichever of over 100 local disturbances lowered it, and r²SCAN+rVV10 relaxed it to zero stress. Plain r²SCAN then relaxed its atoms once more. Each site is a random Sn atom of a cell. The film only relaxes about the defect, and isn't melted or annealed with it, so an impurity that was there during growth may be bonded otherwise. Our plane-wave PAW DFT code relaxed each charge at fixed volume and spin, first in r²SCAN (500 eV) from distorted starts and from the neighbouring charges' structures, and then in HSE06 (450 eV) from the best of those, at the k-point (¼, ¼, ¼), with Γ too for the band edges. Spin–orbit coupling and zero-point motion are left out. Charged cells have Kumagai and Oba's correction, and vertical levels that of Gake et al., both in our own code, with the film's dielectric constants from perturbation theory in r²SCAN, at Γ in one to three of its cells.", "known_error": "In our tests, mostly on vacancies, H and main-group guests in oxides and nitrides, a site's thermodynamic level in HSE06 moved by 0.05 eV in VASP at the same structures (root mean square), by 0.2 in a cell four times as large, and by 0.2 with 60% more starts, which moved a mean of six sites by 0.1. Most hardly moved, and a few by 1 eV or more. Those starts moved HSE06's vertical levels by 0.4 eV, and formation energies in both HSE06 and r²SCAN by 0.2, apart from two sites in Si₃N₄. Where we compared them, HSE06's gaps of such cells lay from about 1.5 eV under measured ones (SiO₂ and AlN) to about 1 over (Nb₂O₅), so whether a level near an edge is in a real film's gap isn't settled.", "check_against_measurements": "In HSE06, eleven vertical levels in amorphous oxides were 0.9 eV from measured absorption, photoemission and detrapping energies (root mean square), which misses our bar of 0.6, though an absorption also has the attraction that these leave out. The error in a change was 1.2 eV, against 2.1 for predicting none. HSE06's thermodynamic levels in two silicate glasses failed against redox potentials in melts: under 80% of pairs were in order, and changes were worse than predicting none. A melt compensates each charge and these cells don't, and the errors follow the defect's charge, by about 1 eV for each unit.", "definitions": "A level is the Fermi level at which two relaxed charges are equal in energy, whatever barrier lies between them. A vertical level keeps the atoms of its first charge, and has no attraction between electron and hole. Each method's edges are its own highest filled and lowest empty levels of the same cell with nothing added. They can be tail states, and they and the film's own traps can lie on the miscoordinated atoms that a fast quench leaves. U is the level at which a charge gains an electron less that at which it loses one. It is given only at sites where every carrier is on or beside the defect, and the spin on the Cu changes in both steps with no bond between anions made or broken, so its mean needn't be the difference of the mean levels. A carrier counts as spread if under about half of it lies in a sphere of 15 atoms' volume. So small a cell can't hold a shallow, hydrogen-like state. A state with no unpaired electron is spin-restricted. Each method has its own state of each charge, which is the lowest that it found, except that one with a spread carrier has to be 0.7 eV lower to count, and one with a carrier trapped elsewhere 0.5 eV. Charges that weren't tried can be lower, as the film itself can trap further carriers. A bond is any contact within 0.45 Å of the covalent radii's sum that no third atom bridges at over 80°. Formation energies have the Fermi level at the method's own valence edge, and exchange atoms with fcc Cu and grey Sn. They leave out what the glass itself gained, where undoing the defect shows a gain. If the Cu held all the change, its formal valence would be the charge plus 4. An atom's spin or share is that in its Voronoi cell.", "charges_tried": ["0", "−1", "−2", "−3"], "site": "5 of 6", "place_angstrom": [7.33, 4.84, 11.03], "bonds_of_the_Sn_that_was_there_in_r2scan": "O at 1.97, O at 2.00, O at 2.04, O at 2.05, O at 2.08 Å", "the_host_cells_atoms_by_number_of_bonds_in_r2scan": {"O": {"2": 4, "3": 64, "4": 2}, "Sn": {"5": 5, "6": 27, "7": 3}}, "structure_before_relaxing_made_from_the_r2scan_host": {"lattice_angstrom": [[10.999, 0.039, -0.393], [0.041, 11.011, -0.173], [-0.396, -0.174, 11.246]], "positions_angstrom": {"O1": [5.16, 1.58, 5.37], "O2": [10.56, 9.31, 7.0], "O3": [10.29, 1.19, 9.83], "O4": [6.79, 6.01, 6.12], "O5": [5.64, 6.59, 3.9], "O6": [10.06, 11.08, 2.39], "O7": [3.19, 2.37, 7.11], "O8": [4.18, -0.29, 0.01], "O9": [5.4, 4.5, 10.66], "O10": [1.7, 9.64, 9.45], "O11": [12.05, 3.11, 1.48], "O12": [3.47, 4.23, 0.75], "O13": [0.71, -0.47, 5.61], "O14": [5.01, 7.01, 1.04], "O15": [10.18, 3.04, 3.73], "O16": [3.31, -0.36, 6.26], "O17": [2.47, 1.65, 10.65], "O18": [0.28, 3.88, 10.77], "O19": [10.92, 8.22, 2.92], "O20": [6.05, 0.03, 3.62], "O21": [4.63, 1.61, 9.23], "O22": [2.58, 7.55, 3.49], "O23": [3.5, 5.84, 5.89], "O24": [7.61, 5.75, 9.21], "O25": [5.0, 4.12, 6.96], "O26": [7.13, 2.93, 7.79], "O27": [7.72, 1.89, 2.9], "O28": [1.8, 4.01, 5.3], "O29": [8.83, 4.14, 5.63], "O30": [1.65, 6.18, 11.36], "O31": [4.66, 9.42, 1.79], "O32": [8.1, 6.83, 0.45], "O33": [9.49, 3.71, 8.27], "O34": [7.95, 8.96, 8.23], "O35": [3.22, 4.44, 9.3], "O36": [4.24, 3.69, 3.84], "O37": [2.08, 5.08, 2.97], "O38": [7.77, 4.01, 1.56], "O39": [9.13, 8.02, 5.48], "O40": [1.6, 7.79, 5.93], "O41": [6.19, 11.22, 7.11], "O42": [0.93, 4.31, 7.7], "O43": [1.56, 1.57, 4.4], "O44": [6.83, 9.16, 5.61], "O45": [9.15, 0.39, 7.73], "O46": [7.7, 10.98, 0.9], "O47": [7.83, 8.57, 2.98], "O48": [0.97, 6.83, 8.59], "O49": [8.4, 6.04, 3.49], "O50": [4.33, 9.01, 4.5], "O51": [-0.01, 5.86, 5.43], "O52": [10.19, 6.53, 10.22], "O53": [1.21, 0.37, 1.1], "O54": [1.89, 8.91, 0.87], "O55": [4.59, 9.71, 8.84], "O56": [9.59, 6.15, 7.47], "O57": [-0.06, 1.91, 6.45], "O58": [7.27, 0.79, 9.9], "O59": [8.19, 2.99, 10.65], "O60": [1.47, 0.69, 8.34], "O61": [5.68, 2.21, 1.03], "O62": [6.97, 8.93, -0.85], "O63": [1.99, 10.18, 3.09], "O64": [9.65, 8.79, 0.7], "O65": [3.67, 1.5, 2.64], "O66": [10.3, 5.55, 1.67], "O67": [3.43, 7.5, 10.03], "O68": [6.59, 3.73, 4.27], "O69": [8.82, 11.02, 4.71], "O70": [10.29, 9.07, 9.7], "Sn71": [8.4, 3.98, 3.48], "Sn72": [6.51, 10.19, 8.89], "Sn73": [2.29, 9.3, 4.84], "Sn74": [1.85, 6.11, 4.68], "Sn75": [5.34, 10.54, 5.31], "Sn76": [7.97, 4.87, 7.37], "Sn77": [5.09, 8.84, -0.18], "Sn78": [0.31, 9.62, 1.94], "Sn79": [-0.17, 5.15, 9.22], "Sn80": [7.42, 7.38, 4.67], "Sn81": [8.59, 1.99, 8.88], "Sn82": [2.4, 3.07, 3.42], "Sn83": [10.82, 3.91, 5.6], "Sn84": [-0.12, -0.47, 9.06], "Sn85": [3.07, -0.22, 1.71], "Sn86": [10.83, 7.4, 6.47], "Sn87": [3.59, 5.68, 10.91], "Sn88": [5.25, 4.98, 5.13], "Sn89": [5.58, 2.09, 3.35], "Sn90": [7.99, 10.62, 2.82], "Sn91": [1.1, 7.9, 10.33], "Sn92": [2.93, 4.38, 7.31], "Sn93": [3.11, 0.05, 9.41], "Sn94": [8.58, 7.84, 10.12], "Sn95": [8.66, 9.8, 6.38], "Sn96": [4.52, 3.03, -0.44], "Sn97": [9.34, 7.26, 2.1], "Sn98": [-0.47, 0.97, 4.65], "Sn99": [4.43, 7.76, 2.85], "Sn100": [1.85, 1.08, 6.4], "Sn101": [1.06, 2.13, 0.14], "Sn102": [5.31, 2.14, 7.32], "Sn103": [7.63, 1.91, 0.76], "Sn104": [12.01, 5.13, 0.87], "Cu105": [7.33, 4.84, 11.03]}}, "gap_in_hse06_ev": 2.3, "gap_in_r2scan_ev": 1.23, "levels": [{"charges": "0/−1", "above_valence_edge_in_hse06_ev": 1.36, "below_conduction_edge_in_hse06_ev": 0.94, "above_valence_edge_in_r2scan_ev": 0.51, "notes_on_hse06": ["Here the spin changes on the atoms beside the Cu, and hardly on the Cu itself."]}, {"charges": "−1/−2", "above_valence_edge_in_hse06_ev": 1.19, "below_conduction_edge_in_hse06_ev": 1.11, "above_valence_edge_in_r2scan_ev": 1.02}, {"charges": "−2/−3", "above_valence_edge_in_hse06_ev": 3.9, "below_conduction_edge_in_hse06_ev": -1.6, "above_valence_edge_in_r2scan_ev": 2.68, "notes_on_hse06": ["Here it lies above the conduction edge, so charge −3 is at best metastable."]}, {"charges": "0/−2", "above_valence_edge_in_hse06_ev": 1.27, "below_conduction_edge_in_hse06_ev": 1.02, "above_valence_edge_in_r2scan_ev": 0.77}], "vertical_levels": [{"from_charge": "0", "to_charge": "−1", "above_valence_edge_in_hse06_ev": 2.81, "below_conduction_edge_in_hse06_ev": -0.51, "notes_on_hse06": ["Here it lies within the conduction band."]}, {"from_charge": "−1", "to_charge": "−2", "above_valence_edge_in_hse06_ev": 2.26, "below_conduction_edge_in_hse06_ev": 0.04}, {"from_charge": "−2", "to_charge": "−1", "above_valence_edge_in_hse06_ev": 0.29, "below_conduction_edge_in_hse06_ev": 2.01}, {"from_charge": "−3", "to_charge": "−2", "above_valence_edge_in_hse06_ev": 2.94, "below_conduction_edge_in_hse06_ev": -0.64, "notes_on_hse06": ["Here it lies within the conduction band."]}], "u_by_charge_in_hse06_ev": {"−2": 2.71}, "states_in_hse06": [{"charge": "0", "unpaired_electrons": 1, "carriers": "on or beside the defect", "lowest_of_the_charges_tried_at_fermi_levels": "below 1.27 eV", "formation_energy_in_r2scan_ev": 5.12, "bonds_of_the_added_Cu": "O at 1.79, O at 1.85, O at 1.87, O at 1.92 Å", "atoms_with_most_spin": [{"atom": "O9", "spin": 0.68, "from_the_added_atom_angstrom": 2.8, "bonds": "Sn at 2.07, Sn at 2.11 Å"}, {"atom": "O35", "spin": 0.33, "from_the_added_atom_angstrom": 5.0, "bonds": "Sn at 2.03, Sn at 2.12, Sn at 2.42 Å"}], "other_minima": [{"uncorrected_energy_over_this_in_hse06_ev": 0.41, "unpaired_electrons": 1}, {"uncorrected_energy_over_this_in_hse06_ev": 0.43, "unpaired_electrons": 1, "carriers": "some trapped elsewhere in the film"}, {"uncorrected_energy_over_this_in_hse06_ev": 0.54, "unpaired_electrons": 3}], "unpaired_electrons_tried_in_either_method": [1, 3], "starts": {"HSE06": 6, "r²SCAN": 23}, "largest_force_ev_per_angstrom": 0.031, "relaxed_positions_of_atoms_that_moved_over_0.15_angstrom": {"O9": [5.19, 4.5, 10.32], "O24": [7.8, 5.7, 9.37], "O32": [8.18, 6.65, 0.45], "O38": [8.04, 4.06, 1.43], "O59": [8.06, 3.04, 10.54], "O61": [5.69, 2.36, 1.02], "O66": [10.49, 5.62, 1.77], "Cu105": [7.83, 4.8, 11.06]}}, {"charge": "−1", "unpaired_electrons": 0, "carriers": "on or beside the defect", "formation_energy_in_r2scan_ev": 5.63, "correction_included_in_hse06_ev": 0.17, "bonds_of_the_added_Cu": "O at 1.78, O at 1.86, O at 1.89, O at 1.92 Å", "other_minima": [{"uncorrected_energy_over_this_in_hse06_ev": 0.08, "unpaired_electrons": 2}], "unpaired_electrons_tried_in_either_method": [0, 2], "starts": {"HSE06": 2, "r²SCAN": 20}, "largest_force_ev_per_angstrom": 0.04, "relaxed_positions_of_atoms_that_moved_over_0.15_angstrom": {"O1": [5.42, 1.54, 5.4], "O3": [10.7, 1.35, 9.34], "O7": [3.2, 2.45, 6.89], "O9": [5.49, 4.39, 10.5], "O11": [12.18, 3.22, 1.49], "O12": [3.57, 4.37, 0.65], "O15": [10.01, 3.04, 3.76], "O16": [3.34, -0.33, 6.06], "O18": [0.44, 3.99, 10.81], "O19": [10.83, 8.48, 3.05], "O23": [3.4, 5.7, 5.78], "O24": [7.47, 5.97, 9.38], "O26": [7.16, 2.93, 7.99], "O28": [1.56, 4.05, 5.05], "O29": [8.78, 4.09, 5.88], "O30": [1.89, 6.34, 11.23], "O32": [8.49, 6.59, 0.49], "O33": [9.37, 3.84, 8.65], "O36": [4.26, 3.47, 4.08], "O37": [2.62, 5.08, 2.93], "O38": [7.84, 4.03, 1.21], "O49": [8.52, 5.97, 3.41], "O55": [4.64, 9.81, 8.97], "O58": [7.18, 0.91, 9.93], "O59": [9.11, 2.14, 11.1], "O60": [1.65, 0.5, 8.18], "O66": [11.16, 5.94, 2.1], "O67": [3.92, 7.46, 9.82], "O68": [6.58, 3.84, 4.1], "Sn71": [8.32, 3.96, 3.21], "Sn74": [1.63, 6.07, 4.41], "Sn76": [7.94, 4.9, 7.53], "Sn81": [8.72, 1.96, 9.02], "Sn87": [3.83, 5.73, 10.72], "Sn91": [0.91, 7.93, 10.37], "Sn97": [9.55, 7.23, 2.14], "Sn101": [0.77, 2.18, 0.21], "Sn104": [12.53, 5.17, 0.83], "Cu105": [7.12, 5.09, 11.06]}}, {"charge": "−2", "unpaired_electrons": 1, "carriers": "on or beside the defect", "lowest_of_the_charges_tried_at_fermi_levels": "above 1.27 eV", "formation_energy_in_r2scan_ev": 6.66, "correction_included_in_hse06_ev": 0.52, "bonds_of_the_added_Cu": "O at 1.86, O at 1.92, O at 2.03, O at 2.08 Å", "atoms_with_most_spin": [{"atom": "Cu105", "spin": 0.74}], "other_minima": [{"uncorrected_energy_over_this_in_hse06_ev": 0.17, "unpaired_electrons": 1}], "unpaired_electrons_tried_in_either_method": [1], "starts": {"HSE06": 2, "r²SCAN": 13}, "largest_force_ev_per_angstrom": 0.019, "relaxed_positions_of_atoms_that_moved_over_0.15_angstrom": {"O1": [5.45, 1.55, 5.41], "O3": [10.74, 1.36, 9.31], "O7": [3.21, 2.47, 6.9], "O9": [5.39, 4.35, 10.53], "O11": [12.17, 3.21, 1.49], "O12": [3.51, 4.35, 0.62], "O16": [3.35, -0.32, 6.07], "O17": [2.4, 1.65, 10.79], "O18": [0.43, 3.98, 10.8], "O19": [10.83, 8.47, 3.05], "O23": [3.41, 5.73, 5.73], "O24": [7.53, 5.98, 9.27], "O26": [7.17, 2.94, 7.99], "O28": [1.55, 4.08, 5.04], "O29": [8.76, 4.09, 5.82], "O30": [1.89, 6.35, 11.23], "O32": [8.43, 6.66, 0.52], "O33": [9.41, 3.82, 8.59], "O35": [3.12, 4.58, 9.15], "O36": [4.24, 3.45, 4.1], "O37": [2.63, 5.08, 2.91], "O38": [8.0, 3.9, 1.29], "O40": [1.55, 7.73, 5.79], "O49": [8.51, 5.97, 3.41], "O55": [4.65, 9.82, 8.95], "O58": [7.19, 0.95, 9.96], "O59": [9.18, 2.09, 11.09], "O60": [1.67, 0.49, 8.17], "O66": [11.18, 5.96, 2.09], "O67": [3.93, 7.46, 9.81], "O68": [6.55, 3.85, 4.05], "Sn71": [8.34, 3.94, 3.29], "Sn74": [1.58, 6.09, 4.34], "Sn76": [7.95, 4.93, 7.52], "Sn81": [8.74, 1.96, 9.01], "Sn87": [3.81, 5.71, 10.68], "Sn91": [0.9, 7.94, 10.37], "Sn94": [8.54, 7.7, 10.14], "Sn97": [9.53, 7.25, 2.1], "Sn101": [0.76, 2.18, 0.21], "Sn103": [7.8, 1.87, 0.8], "Sn104": [12.54, 5.16, 0.81], "Cu105": [7.1, 5.04, 11.07]}}, {"charge": "−3", "unpaired_electrons": 0, "carriers": "on or beside the defect", "formation_energy_in_r2scan_ev": 9.34, "correction_included_in_hse06_ev": 1.16, "bonds_of_the_added_Cu": "O at 1.88, O at 1.89, O at 2.22 Å", "other_minima": [{"uncorrected_energy_over_this_in_hse06_ev": -0.34, "unpaired_electrons": 2, "carriers": "some away from the defect"}], "unpaired_electrons_tried_in_either_method": [0, 2], "starts": {"HSE06": 2, "r²SCAN": 18}, "largest_force_ev_per_angstrom": 0.025, "relaxed_positions_of_atoms_that_moved_over_0.15_angstrom": {"O1": [5.43, 1.55, 5.43], "O3": [10.76, 1.38, 9.3], "O7": [3.22, 2.47, 6.94], "O9": [5.31, 4.31, 10.51], "O12": [3.46, 4.34, 0.62], "O16": [3.35, -0.33, 6.09], "O17": [2.4, 1.64, 10.83], "O18": [0.42, 3.97, 10.8], "O19": [10.8, 8.44, 3.06], "O21": [4.5, 1.69, 9.23], "O23": [3.42, 5.76, 5.71], "O24": [7.54, 6.15, 9.06], "O26": [7.18, 2.97, 7.95], "O27": [7.69, 1.8, 3.11], "O28": [1.6, 4.07, 5.07], "O30": [1.86, 6.35, 11.23], "O32": [8.38, 6.67, 0.54], "O33": [9.42, 3.82, 8.55], "O35": [3.04, 4.68, 9.1], "O36": [4.23, 3.44, 4.11], "O37": [2.62, 5.08, 2.91], "O38": [8.18, 3.83, 1.5], "O40": [1.55, 7.73, 5.79], "O53": [1.07, 0.42, 1.15], "O55": [4.65, 9.83, 8.95], "O58": [7.19, 1.0, 9.98], "O59": [9.21, 2.1, 11.08], "O60": [1.68, 0.48, 8.19], "O61": [5.81, 2.26, 1.18], "O62": [7.06, 9.01, -0.75], "O66": [11.18, 5.96, 2.09], "O67": [3.91, 7.47, 9.82], "O68": [6.52, 3.85, 4.06], "Sn72": [6.56, 10.29, 9.0], "Sn74": [1.57, 6.09, 4.32], "Sn76": [7.96, 4.97, 7.49], "Sn81": [8.73, 1.99, 9.02], "Sn87": [3.78, 5.69, 10.66], "Sn91": [0.88, 7.94, 10.38], "Sn94": [8.49, 7.63, 10.14], "Sn96": [4.54, 2.91, -0.25], "Sn97": [9.5, 7.24, 2.09], "Sn101": [0.74, 2.17, 0.21], "Sn103": [7.88, 1.92, 0.91], "Sn104": [12.52, 5.15, 0.81], "Cu105": [6.83, 5.07, 11.34]}}]}